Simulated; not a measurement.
{"formula": "Ag8Ga2Al3", "space_group": "C2/m", "property": "plasma frequency and Fermi velocity", "method": {"name": "r²SCAN", "program": "The DFT code and BoltzTraP2 26.3.1", "known_error": "In our tests on 28 metals, its plasma frequencies missed the measured ones by 13% in the median and were mostly too high, most of all in the magnets Fe and FeSn, at 1.7 and 2.6 times the measured."}, "notes": ["BoltzTraP2 interpolated the bands from 5414 irreducible k-points. The sums over the Fermi surface are at 300 K, without spin–orbit coupling. The plasma frequency is Drude's, unscreened. All electrons are taken to have one mean free path λ, which isn't calculated. Correlations that make electrons heavier are left out."], "values": {"plasma_frequency_eV": 4.67, "rms_fermi_velocity_1e5_m_per_s": 7.69, "resistivity_times_mean_free_path_1e-16_ohm_m2": 18.9, "lowest_plasma_frequency_eV": 4.44, "highest_plasma_frequency_eV": 5.04, "resistivity_times_mean_free_path_along_best_axis_1e-16_ohm_m2": 16.8, "resistivity_times_mean_free_path_along_worst_axis_1e-16_ohm_m2": 20.5}, "structure": {"cell": {"a": 11.495, "b": 7.604, "c": 5.301, "beta": 98.23}, "sites": [["Ag", "4i", 0.1907, 0, 0.3032], ["Ag", "4i", 0.409, 0, 0.6299], ["Ag", "8j", 0.12, 0.3121, 0.9155], ["Ga", "4i", 0.2043, 0, 0.7927], ["Al", "2a", 0, 0, 0], ["Al", "4h", 0, 0.1768, 0.5]], "relaxed_in": "r²SCAN", "starting_structure": "a calculated one from the Alexandria database"}, "ground_state": {"method": "r²SCAN", "program": "dft", "energy_above_hull_meV_per_atom": 81, "magnetic_order": "none"}, "notes_on_the_results": {"notes": ["The plasma frequency is 5.04 eV at 10° from the normal to the bc plane, 4.50 at 10° from c and 4.44 along b, with a root mean square of 4.67. On their own k-mesh, these sums have 0.25 states per eV and atom at the Fermi level.", "The resistivity times λ is 16.8 × 10⁻¹⁶ Ω m² at 17° from the normal to the bc plane, 19.6 along b and 20.5 at 17° from c, with a harmonic mean of 18.9."]}, "run_times": {"this_property": ["r²SCAN single point with band energies, 15 runs (13 atoms, 200 k-points): from 13 s (bands at 320 k-points) to 67 s (bands at 903 k-points) on 16 vCPUs, summing to 7.3 min.", "BoltzTraP2, band interpolation and Boltzmann transport, 4 runs (13 atoms, 5 bands): from 8 s (268 irreducible k-points) to 19 s (1,963 irreducible k-points) on 4 vCPUs (Intel Xeon), summing to 51 s.", "BoltzTraP2, band interpolation and Boltzmann transport (13 atoms, 5 bands, 5,414 irreducible k-points): 70 s on 32 vCPUs (AMD EPYC).", "Together these used 2.6 vCPU-hours."]}}